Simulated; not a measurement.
{"formula": "BaLa2MnS5", "space_group": "I4/mcm", "property": "surface energy and band edges", "of": {"face": "(1 0 1)", "terminations": ["S, with BaMn at 0.25 Å beneath it as cut", "La, with S at 1.02 Å beneath it as cut"]}, "method": {"name": "r²SCAN on a slab, with HSE06 for the band edges that are marked so", "program": "dft", "known_error": "Magnets with a gap are untested, and on ten faces of other crystals ionisation energies were on average 0.8 eV too low in r²SCAN and 0.4 eV off in HSE06, and up to 1.7 and 1.1 too low."}, "notes": ["The slab was started in the crystal's magnetic order, and no other was tried at the face.", "The band edges are the crystal's own, and leave out the face's states in the gap, which either side may hold.", "The moments are sizes, for each element's outermost atoms, however deep those lie. Each is within a sphere whose radius is about 0.4 of its atom's shortest bond, so a change in that bond at the face changes the value by that alone.", "The cut breaks 10.9 La–S (2.82 to 3.14 Å), 7.8 Ba–S (3.44 to 3.45 Å) and 1.6 Mn–S (2.34 Å) bonds per nm², for the two new faces together.", "The slab's two sides differ, so its energy and stress are their means, and any pair of numbers is in the order of the terminations.", "The slab's atoms weren't shaken in DFT, so any distortion that orders the orbitals at the face may have been missed. In our tests with a U on six faces whose ions have a choice of orbitals, shaking lowered two surface energies, by 12 and 23%.", "The slab is bare and stoichiometric. A learned potential (PET-OMat) chose its cut and starting positions, from which r²SCAN relaxed it, with its middle held. A reconstruction may have been missed.", "The remaining notes are on the crystal's structure and ground state.", "r²SCAN can choose the wrong magnetic order, or give one to a crystal that really has none."], "caution": "The crystal's structure or ground state is in some doubt; see the notes after the results.", "structure": {"cell": {"a": 8.023, "c": 13.817}, "sites": [["Ba", "4a", 0, 0, 0.25], ["La", "8h", 0.1627, 0.6627, 0], ["Mn", "4b", 0, 0.5, 0.25], ["S", "4c", 0, 0, 0], ["S", "16l", 0.1514, 0.6514, 0.3646]], "relaxed_in": "r²SCAN", "starting_structure": "a measured one from the Crystallography Open Database", "slab": {"atoms": 54, "thickness_A": 20.8, "surface_cell": {"a": 8.02, "b": 8.94, "gamma": 116.7}}}, "values": {"mean_surface_energy_J_per_m2": 0.81, "ionisation_energy_eV": [4.39, 4.09], "electron_affinity_eV": [2.8, 2.5], "ionisation_energy_hse06_eV": [4.89, 4.6], "electron_affinity_hse06_eV": [2.64, 2.34], "filled_surface_states_above_valence_top_eV": 0.14, "mean_tensile_surface_stress_averaged_over_directions_N_per_m": 0.2, "outer_atoms_move_out_from_slab_middle_A": [{"S": -0.07}, {"La": -0.37}], "moment_within_spheres_of_topmost_atoms_μB": [{"Mn": 3.99}, {"Mn": 4.05}], "their_moment_within_spheres_in_the_crystal_μB": [{"Mn": 3.99}, {"Mn": 3.99}]}, "ground_state": {"method": "r²SCAN", "program": "dft", "energy_above_hull_meV_per_atom": 0, "magnetic_order": "antiferromagnetic"}, "notes_on_the_results": {"notes": ["Another cut of this face gives 0.74 J/m².", "The remaining notes are on the crystal's structure and ground state.", "Without a U, the gap in r²SCAN of a compound with moments on an open d shell can be several times too narrow."]}, "run_times": {"this_property": ["The learned potential PET-OMat, first guess at the structure, which DFT may not use (18 atoms): 13 s on 4 vCPUs (AMD EPYC).", "The learned potential PET-OMat, screening and relaxations of candidate slabs, 3 runs (at most 96 atoms): from 68 s (1 face) to 5.3 min (12 faces) on 16 vCPUs, summing to 7.7 min.", "r²SCAN relaxation in a fixed cell, 8 runs (spin-polarised, cell with vacuum): from 35 s (36 atoms, 4 k-points, 5 steps) to 3.8 min (108 atoms, 4 k-points, 5 steps) on 16 vCPUs (AMD EPYC), summing to 17 min.", "r²SCAN single point, 14 runs (spin-polarised): from 26 s (36 atoms, 4 k-points, cell with vacuum) to 3.4 min (108 atoms, 6 k-points, cell with vacuum) on 16 vCPUs (AMD EPYC), summing to 17 min.", "r²SCAN single point, 3 runs (18 atoms, spin-polarised): from 47 s (36 k-points) to 57 s (30 k-points) on 4 vCPUs (AMD EPYC), summing to 2.7 min.", "r²SCAN single point with band energies, 4 runs (spin-polarised, cell with vacuum): from 2.6 min (54 atoms, 9 k-points, bands at 20 k-points) to 9.3 min (108 atoms, 6 k-points, bands at 17 k-points) on 16 vCPUs (AMD EPYC), summing to 23 min.", "r²SCAN single point with band energies (18 atoms, 16 k-points, bands at 1 k-point, spin-polarised): 16 s on 4 vCPUs (AMD EPYC).", "HSE06 single point with band energies (18 atoms, 16 k-points, bands at 3 k-points, spin-polarised): 55 s on 16 vCPUs (AMD EPYC).", "HSE06 single point, 4 runs (spin-polarised, cell with vacuum): from 75 s (36 atoms, 4 k-points) to 5.8 min (54 atoms, 4 k-points) on 16 vCPUs (AMD EPYC), summing to 17 min.", "Together these used 22 vCPU-hours.", "These runs were for 4 cuts of its faces together."]}}